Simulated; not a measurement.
{"formula": "Ni2Pd", "space_group": "Immm", "property": "magnetic moments under pressure", "method": {"name": "r²SCAN, from cells of slightly less and more volume with the shape and atoms relaxed, at 0 K", "program": "dft", "known_error": "In our tests of r²SCAN on three strongly magnetic metals, the net moment's fall with pressure was within 12% of the measured one in two of them, but three times too small in YFe₂, and in 29 crystals whose d ln m/d ln V was 1 or more, another meta-GGA found no magnetic order in half, and typically differed by a factor of two in the rest."}, "notes": ["The remaining notes are on the crystal's structure and ground state.", "r²SCAN can give a metal moments that are too large, or that the real one lacks, and can choose the wrong order."], "caution": "Some of these results are doubtful; see the notes after them.", "values": {"log_moment_slope_with_log_volume": 0.58, "hydrostatic_bulk_modulus_GPa": 199}, "structure": {"cell": {"a": 2.626, "b": 3.529, "c": 7.862}, "sites": [["Ni", "4i", 0, 0, 0.3257], ["Pd", "2a", 0, 0, 0]], "relaxed_in": "r²SCAN", "starting_structure": "a calculated one from the Alexandria database"}, "ground_state": {"method": "r²SCAN", "program": "dft", "energy_above_hull_meV_per_atom": 55, "magnetic_order": "ferromagnetic"}, "notes_on_the_results": {"notes": ["With 2% less and more volume (steps of 0.02 in ln V), and the shape and atoms relaxed, in the same magnetic order, the pressure changes by +4.18 and −3.78 GPa, which is a bulk modulus of 199 GPa. Each 1% of volume changes a by 0.32%, b by 0.35% and c by 0.34%.", "The integral of the spin density's size, which is 0.78 μB per atom, changes by −1.23% when squeezed and by +1.10% when stretched, so d ln m/d ln V is 0.58. The net moment changes by −0.018 and +0.015 μB per formula unit.", "Its elastic constants didn't settle whether the structure is mechanically stable, and these results are for it with its symmetry kept.", "The remaining notes are on the crystal's structure and ground state.", "Another structure of this formula, one from Alexandria in space group I4/mmm, lies 9 meV per atom below the crystal."]}, "run_times": {"this_property": ["r²SCAN relaxation in a fixed cell, 8 runs (3 atoms, 6,000 k-points, spin-polarised): from 17 s (1 step) to 31 s (2 steps) on 16 vCPUs (AMD EPYC), summing to 2.9 min."]}}